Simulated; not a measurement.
{"formula": "Ac(OH)2Cl", "space_group": "P2_1/m", "property": "band gap", "method": {"name": "HSE06, without phonons or spin–orbit coupling, but for the values that name the coupling", "program": "dft"}, "notes": ["The change that spin–orbit coupling makes to the gap is from HSE06 made self-consistent with it."], "values": {"band_gap_eV": 6.39, "gap_type": "direct", "valence_top_at": "Γ", "conduction_bottom_at": "Γ", "least_direct_gap_eV": 6.39, "band_gap_with_spin_orbit_eV": 6.31, "least_direct_gap_with_spin_orbit_eV": 6.31}, "structure": {"cell": {"a": 6.515, "b": 4.158, "c": 7.116, "beta": 114.34}, "sites": [["Ac", "2e", 0.1839, 0.25, 0.3615], ["O", "2e", 0.0797, 0.25, 0.6691], ["O", "2e", 0.6036, 0.25, 0.4207], ["H", "2e", 0.2049, 0.25, 0.803], ["H", "2e", 0.6098, 0.25, 0.2875], ["Cl", "2e", 0.742, 0.25, 0.9415]], "relaxed_in": "r²SCAN", "starting_structure": "a guess, made by putting other elements into another crystal's structure, and relaxing or resizing it with learned potentials"}, "ground_state": {"method": "r²SCAN", "program": "dft", "energy_above_hull_meV_per_atom": 0, "band_gap_eV": 5.55, "band_gap_with_spin_orbit_eV": 5.49, "magnetic_order": "none"}, "notes_on_the_results": {"on_the_method": {"known_error": "In our tests on 19 crystals other than halides to which it gave over 6 eV, HSE06 missed the measured gap, mostly an edge of absorption, by 0.65 eV on average, and was usually too narrow."}}, "run_times": {"this_property": ["HSE06 single point with band energies (12 atoms, 45 k-points, bands at 5 k-points): 19 s on 16 vCPUs (AMD EPYC).", "HSE06 single point (12 atoms, 24 k-points): 11 s on 16 vCPUs (AMD EPYC).", "HSE06+SOC single point (12 atoms, 24 k-points): 2.6 min on 16 vCPUs (AMD EPYC).", "Together these used 50 vCPU-minutes."]}}